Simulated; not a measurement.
{"step": "AlH(CH3)2* → Al(CH3)2* + H*", "covered_by": "Ti*, 25 in the cell, or 17.9 a nm²", "face": "Al₃Ti(110)", "about": "Part of a network of reactions for the thermal atomic layer deposition of Al3Ti on itself. The slab was cut from the crystal at rev-vdW-DF2's lattice (a = 3.833, c = 8.610 Å), and is 8.1 Å thick, with its lowest 57% of atoms held and Al outermost. In rev-vdW-DF2 it had the lowest surface energy of 23 endings of 9 low-index faces that aren't polar, each in its smallest cell, at chemical potentials midway between those of the film's equilibria with its two neighbouring solids. In rev-vdW-DF2's tests of this slab with Cl, CO and an adatom, a finer k-mesh than the energies' moved an energy of adsorption by up to 0.03 eV (1.9%), a wider cell (where the site was the same) by 0.007 eV (0.5%), and more held layers by 0.07 eV (4.5%), where the percentages are of those energies' mean size.", "method": "Plane-wave PAW DFT in our DFT code. rev-vdW-DF2 made the structures and vibrations, from starts that learned potentials proposed, and r²SCAN+rVV10, optB88-vdW and RPBE are single points on those structures. optB88-vdW is close kin to rev-vdW-DF2, so their agreement shows little. RPBE has no dispersion, so it binds large fragments too weakly, to the slab and to each other. A star marks what is adsorbed. Energies are electronic, with no zero-point energy unless they say so. PET-MAD ran with D3 dispersion. The slab is Al66Ti18, with its lowest 48 atoms held, in a cell of 1.40 nm² by 27.5 Å, with a dipole correction. Its k-mesh is 2×2 shifted for structures and 3×3 shifted for energies, which are extrapolated from a Gaussian smearing of 0.2 eV. Each energy had a search for lower electronic states. rev-vdW-DF2's also tested for a magnet, and the other methods have spin only where it found one. But r²SCAN+rVV10, which favours magnets, was tried with spin on this layer in any case. In a bond or a structure the slab's atoms are marked (s) and the layer's (l), and z is from the slab's highest atom under the layer alone. Atoms count as bonded within 1.22 times the sum of their covalent radii plus 0.1 Å, and hollows of different stacking aren't told apart. Wavenumbers are with the slab held still, so by the reduced mass the stretch of a bond to one of its atoms is too low, by up to about half where that atom is much the lighter. The layer is held still too, so the stretch of a heavy atom's bond to one of its light atoms can be several times too low. The layer serves as the surface. Its atoms stay near their places in the lowest arrangement found in which all touch the slab, and none of the slab's moves by over about 1.8 Å. Each energy is taken against that layer alone. Whatever the equation names is added to the whole layer. Whether such a layer would form, or last at a process's temperature, isn't tested here. Each reactant and product is at its lowest found, in a cell of its own with the whole layer.", "the_layer_alone_in_rev-vdW-DF2": {"copies_by_their_bonds": {"Ti to 1 Al": 11, "Ti to 4 Al and 1 Ti": 6, "Ti to 5 Al": 6, "Ti to 2 Al": 2}, "contacts_of_bonding_length_between_copies": {"Ti–Ti": 77}, "it_rebuilds_the_face": "It moves atoms of the slab by up to about 1.1 Å."}, "search": "The learned potential PET-MAD began 18 scans and 40 guesses with the bonds half made, and refined the lowest. DFT tried 2 of its lowest paths, and a lower one may exist. Moves between sites are taken to be faster than the step.", "known_errors": ["Against 15 barriers of small molecules on Ru, Rh, Ir and NiAl, derived from measurements (three are those of functionals that match molecular beams, one of them RPBE), the mean absolute error was 0.41 eV (46% of the mean size) in rev-vdW-DF2, 0.50 (55%) in r²SCAN+rVV10, 0.35 (39%) in optB88-vdW and 0.16 (18%) in RPBE. On average rev-vdW-DF2 put the 7 from the gas 0.56 eV (77%) too low, the 5 splittings on the surface 0.29 eV (31%) too low and the 3 recombinations 0.28 eV (22%) too high. In rev-vdW-DF2, 29 differences between them of over 0.2 eV (0.87 on average) were 58% off, and 86% had the right sign. So rev-vdW-DF2 missed our pass mark (0.2 eV and 25%, with differences under 50% off and 85% right in sign). RPBE met it. Trends between faces are barely tested. No measured case had a halogen, a precursor or a large ligand, or was on Mo or a silicide.", "In all 26 whole reactions that were checked against tabulated enthalpies (of metal halides, carbonyls and RuO₄), all four methods put the way from the gaseous precursor to the film too far uphill, by a mean 1.6 to 1.9 eV a molecule (47% to 57% of the mean size). Their spread doesn't show this error, and how it's shared among the steps is unknown.", "That check is of clean faces. Among spectators only two values were checked, water's binding among O on Ru and CO's barrier to burning among O on Rh (with 0.44 of a layer, against the measured 0.5), and the mean absolute error was 0.18 eV (20% of the mean size) in rev-vdW-DF2, 0.33 (37%) in r²SCAN+rVV10, 0.18 (21%) in optB88-vdW and 0.27 (30%) in RPBE. These are too few for a pass.", "A lower arrangement may exist. A fragment that is no step's reactant has seldom had such a start.", "Of 161 random states and tops on covered faces, a search twice as long from another seed found one lower by over 0.1 eV for 29 (18%), by 1.12 eV at most, and only a higher one for 25. It found one for 1 of the 2 that had none.", "In 14 random cases with no spin in the narrower cells, VASP's r²SCAN+rVV10 gave the saddles' heights over their two ends within 0.008 eV of this program's on average (1.0% of their mean size), and 0.04 eV at worst."], "outcome": "On the lowest proposed path DFT found no saddle, and its start relaxed straight to the products. The top is no stationary point: DFT relaxed it with its reacting coordinates held where PET-MAD's path was highest, and with springs on any other bond within the adsorbate that was about to part.", "top_above_the_free_molecule_eV": {"covered": {"rev-vdW-DF2": -3.94, "r²SCAN+rVV10": -4.35, "optB88-vdW": -3.82, "RPBE": -2.95, "range": "1.40 eV, 37% of their mean size (0.53 eV without RPBE)", "signs": "agree"}, "clean": {"rev-vdW-DF2": -1.1, "r²SCAN+rVV10": -1.23, "optB88-vdW": -1.05, "RPBE": -0.42}}, "top_above_the_products_eV": {"covered": {"rev-vdW-DF2": 0.81, "r²SCAN+rVV10": 0.71, "optB88-vdW": 0.79, "RPBE": 0.85, "range": "0.14 eV, 18% of their mean size (0.10 eV without RPBE)"}}, "rates": {"about": "By transition-state theory, at kT/h over the highest in free energy of the top and the two sides, with no tunnelling, diffusion or count of equivalent paths. Where two fragments meet, a constant is per site, and is to be multiplied by both coverages. The adsorbate's atoms vibrate harmonically on a rigid slab, with imaginary modes and those under 50 cm⁻¹ raised to that, which understates the entropy of what is loosely bound. They leave out the layer's own vibrations and the entropy of its arrangements. The reactants apart have no energy here, so no rise to them is counted.", "°C": [200, 300, 400], "backward": {"rev-vdW-DF2_zero_point_change_to_the_top_eV": -0.02, "rev-vdW-DF2_prefactor_over_the_top_at_300_°C_per_s": "9.5e+12", "log10_rate_constant_per_s": {"rev-vdW-DF2": [4.5, 6.1, 7.1], "r²SCAN+rVV10": [5.6, 6.9, 7.9], "optB88-vdW": [4.7, 6.2, 7.2], "RPBE": [4.1, 5.7, 6.8], "range": [1.5, 1.2, 1.1], "range_without_RPBE": [1.1, 0.8, 0.8]}}}, "in_rev-vdW-DF2": {"apart": {"Al(CH3)2*": "Al to 6 Ti; C to 1 Ti; C to 2 Ti", "H*": "H to 3 Ti"}, "along_the_path": {"top": {"eV_against_the_top_on_the_structures_mesh": 0.0, "parting_Al1–H10_Å": 2.11, "bonded": "Al to 7 Ti; C to 2 Ti; H to 1 Ti; C to 1 Ti; H to 2 Ti"}, "after": {"eV_against_the_top_on_the_structures_mesh": -0.71, "parting_Al1–H10_Å": 3.33, "bonded": "Al to 6 Ti; C to 2 Ti (×2); H to 1 Ti; H to 3 Ti"}}, "at_the_top": {"bonds_to_the_slab_Å": {"Al1–Ti(l)": [2.58, 2.67, 2.69, 2.87, 2.95, 3.14, 3.17], "C2–Ti(l)": [2.31, 2.47], "H4–Ti(l)": [2.15], "C6–Ti(l)": [2.66], "H10–Ti(l)": [1.9, 1.91]}, "own_bonds_Å": {"Al1–C2": 2.32, "Al1–C6": 2.06}, "bader_charge_e": "not given, as its basins were doubtful", "work_function_eV": {"the_layer_alone": 3.64, "with_it": 3.48}, "wavenumbers_cm-1": "258i 68 113 142 151 185 221 239 274 318 363 517 537 561 639 683 1103 1226 1257 1307 1323 1337 1393 1415 2708 2799 2837 2910 2922 2955", "structure_Å": "Al1 0.00 0.00 2.85; C2 0.86 -1.93 3.80; H3 0.81 -1.26 4.68; H4 1.91 -2.33 3.86; H5 0.21 -2.79 4.08; C6 0.16 1.43 4.32; H7 -0.11 2.51 4.18; H8 1.17 1.45 4.77; H9 -0.54 1.11 5.11; H10 -1.51 -1.32 3.48; Ti(l) -0.27 2.51 1.92; Ti(l) -1.70 0.46 0.58; Ti(l) -3.05 -0.67 2.56; Ti(l) 0.94 0.18 0.35; Ti(l) -0.81 -2.30 2.02; Ti(l) 2.35 1.90 1.88; Ti(l) 1.93 -1.94 1.75"}}, "notes": ["AlH(CH3)2* has no energy on this layer, as no state was found in which both stay whole."], "doubts": ["Some of these results are doubtful; see the notes after them."], "notes_on_the_results": {"doubts": ["Al(CH3)2* moves distant atoms of the slab or the layer by up to 0.96 Å, so its energy may include a change of the face itself.", "Al(CH3)2* had the program's warning on its electronic state: changed order, unconfirmed state.", "H* moves distant atoms of the slab or the layer by up to 0.86 Å, so its energy may include a change of the face itself.", "H* had the program's warning on its electronic state: changed order, unconfirmed state.", "The top moves distant atoms of the slab or the layer by up to 0.53 Å, so its energy may include a change of the face itself.", "The top has a moment in r²SCAN+rVV10 that differs from rev-vdW-DF2's by over 2 μB, so that energy may include the slab's own magnetism.", "The top had the program's warning on its electronic state: changed order, unconfirmed state.", "The layer alone had the program's warning on its electronic state: changed order.", "Another path has a saddle in rev-vdW-DF2, at +0.16 eV from this top."]}, "run_times": ["a search for a fragment's layers with the learned potential PET-MAD (114 atoms): 2,484 s on 16 vCPUs (AMD EPYC).", "anneals by molecular dynamics, and relaxations with a learned potential, and not DFT (109 atoms): 107 s on one shared H100.", "relaxations with a learned potential, and not DFT (109 atoms): 1 s on one shared H100.", "rev-vdW-DF2 relaxation of a slab in our DFT code, 3 runs (109 atoms): 254 to 333 s each on 16 vCPUs (AMD EPYC, Intel Xeon).", "rev-vdW-DF2 single point on a slab in our DFT code, with a search for lower electronic states, 4 runs (109 to 119 atoms): 36 to 718 s each on 16 vCPUs (AMD EPYC, Intel Xeon).", "a search for a fragment's poses with the learned potential PET-MAD (119 atoms): 2,852 s on 16 vCPUs (Intel Xeon).", "a search for a step's saddles with the learned potential PET-MAD (119 atoms): 1,138 s on 16 vCPUs (AMD EPYC).", "rev-vdW-DF2 search for a saddle and its ends in our DFT code, with the learned potential PET-MAD choosing the steps (119 atoms): 1,527 s on 16 vCPUs (AMD EPYC).", "r²SCAN+rVV10 single point on a slab in our DFT code, with a search for lower electronic states, 2 runs (109 to 119 atoms): 419 to 441 s each on 16 vCPUs (Intel Xeon).", "optB88-vdW single point on a slab in our DFT code, with a search for lower electronic states, 2 runs (109 to 119 atoms): 60 to 80 s each on 16 vCPUs (AMD EPYC).", "RPBE single point on a slab in our DFT code, with a search for lower electronic states, 2 runs (109 to 119 atoms): 86 to 184 s each on 16 vCPUs (Intel Xeon).", "r²SCAN+rVV10 single point on a slab in our DFT code, with a search for lower electronic states, 2 runs (109 to 119 atoms): 2,011 to 2,015 s each on 32 vCPUs (AMD EPYC).", "rev-vdW-DF2 force constants of an adsorbate by finite differences in our DFT code, 2 runs (119 atoms): 565 to 794 s each on 16 vCPUs (AMD EPYC, Intel Xeon)."]}